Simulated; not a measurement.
{"formula": "BaAg2GeF8", "space_group": "P2/m", "property": "dielectric response", "method": {"name": "r²SCAN perturbation theory, at 0 K", "program": "dft", "known_error": "In our tests against measurements, in r²SCAN, electronic permittivities under 5, in transition metals' compounds, were typically 10% off (4 crystals), and static ones under 20 were 4% off (85, mostly measured at room temperature)."}, "notes": ["The indices and the reflectance, at normal incidence, hold well below the gap and above the vibrations, and the polarisability is by Clausius and Mossotti's relation. A single permittivity is a mean over directions, and the single index and the reflectance follow from the mean electronic permittivity. The principal indices are listed lowest first, and the birefringence is their spread.", "Tensors have x along a and y in the plane of a and b, and a Born tensor is that of the atom at its site's listed position, with a row for each direction of the field. An element's sites are numbered in the structure's order.", "The listed frequencies are harmonic, at Γ and transverse, with each degenerate set given once. Stability away from Γ wasn't calculated.", "The remaining notes are on the crystal's structure and ground state.", "r²SCAN puts Cu's and Ag's filled d levels too high, so such a compound's gap is typically 1 to 2 eV too narrow, and can close."], "structure": {"cell": {"a": 4.515, "b": 7.546, "c": 5.459, "beta": 98.75}, "sites": [["Ag", "2i", 0, 0.2561, 0], ["Ba", "1g", 0.5, 0, 0.5], ["Ge", "1h", 0.5, 0.5, 0.5], ["F", "2m", 0.0435, 0, 0.7584], ["F", "2n", 0.1518, 0.5, 0.2909], ["F", "4o", 0.375, 0.3253, 0.6883]], "relaxed_in": "r²SCAN", "starting_structure": "a calculated one from the Alexandria database"}, "values": {"static_permittivity": 8.24, "electronic_permittivity": 2.46, "ionic_permittivity": 5.78, "refractive_index": 1.57, "principal_refractive_indices": [1.556, 1.568, 1.581], "birefringence": 0.025, "reflectance_below_the_gap": 0.049, "electronic_polarisability_Å3_per_formula_unit": 14.4, "static_permittivity_tensor": [[11.1, 0, 1.65], [0, 6.14, 0], [1.65, 0, 7.51]], "electronic_permittivity_tensor": [[2.43, 0, 0.02], [0, 2.5, 0], [0.02, 0, 2.44]], "born_charges_e": [{"site": "Ag", "mean": 1.31, "tensor": [[0.99, 0, -0.17], [0, 1.56, 0], [-0.21, 0, 1.37]]}, {"site": "Ba", "mean": 2.68, "tensor": [[3.07, 0, 0.03], [0, 2.67, 0], [0.05, 0, 2.32]]}, {"site": "Ge", "mean": 3.74, "tensor": [[3.6, 0, 0.14], [0, 3.86, 0], [0.33, 0, 3.76]]}, {"site": "F1", "mean": -1.25, "tensor": [[-1.32, 0, 0.07], [0, -1.22, 0], [0.09, 0, -1.2]]}, {"site": "F2", "mean": -1.06, "tensor": [[-1.06, 0, -0.44], [0, -0.98, 0], [-0.41, 0, -1.15]]}, {"site": "F3", "mean": -1.11, "tensor": [[-0.97, -0.15, 0.23], [-0.13, -1.32, 0.22], [0.17, 0.25, -1.03]]}], "infrared_active_frequencies_cm-1": [47, 56, 79, 91, 103, 153, 160, 195, 208, 216, 266, 284, 311, 333, 362, 541, 587, 597], "permittivity_that_each_adds": [1.6, 0.62, 0.41, 0.02, 0.03, 0.64, 0.8, 0.6, 0.0, 0.01, 0.22, 0.17, 0.17, 0.14, 0.07, 0.1, 0.09, 0.09], "other_optical_frequencies_cm-1": [37, 59, 76, 101, 132, 162, 186, 189, 319, 324, 333, 355, 454, 468, 608], "highest_polar_longitudinal_frequency_cm-1": 635}, "ground_state": {"method": "r²SCAN", "program": "dft", "energy_above_hull_meV_per_atom": 87, "magnetic_order": "none"}, "notes_on_the_results": {"notes": ["Of the 5.78 that the ions add to the mean permittivity, 1.60 comes from the vibration at 47 cm⁻¹ (kinetic energy 45% F, 33% Ba and 20% Ge), 0.80 from that at 160 cm⁻¹ (81% F) and 0.64 from that at 153 cm⁻¹ (41% F, 31% Ba and 21% Ge). The polar vibrations' mean frequency, weighted by what each adds and taken over inverse squares, is 73 cm⁻¹.", "The lowest optical vibration's kinetic energy is 97% Ag, and the highest one's 100% F.", "The structure's symmetry forbids piezoelectricity."]}, "run_times": {"this_property": ["r²SCAN DFPT Γ-point phonons, permittivity and Born charges with their ground state (12 atoms, 84 k-points, further k-points of its own for the field's response): 44 s on 16 vCPUs (AMD EPYC)."]}}